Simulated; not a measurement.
{"formula": "LaAlIrO6", "space_group": "P-31c", "property": "magnetic ground state among collinear orders", "method": {"name": "r²SCAN", "program": "dft", "known_error": "On insulators without a U in our tests, it told rightly whether a magnet has a net moment or is an antiferromagnet in 124 of 135, missed measured ordered moments by 0.4 μB on average, and gave an order to 9 of 22 that really have none. Its competing phases and elements may have used one too. Put on one zero, their energies agreed within 0.13 meV per atom in nine of ten, but about one magnetic run in fifty ended in another state."}, "notes": ["The moments are spins alone, and a site's is that within a sphere whose radius is about 0.4 of its atom's shortest bond. That holds only a third to three quarters of a 4d or 5d ion's spin.", "The values with spin–orbit coupling rest on a further run, with no atom moved and the spins started along c. All the others leave it out.", "The magnetic orders were compared without spin–orbit coupling, which is strong on Ir, and can change which is lowest."], "caution": "Some of these results are doubtful; see the notes after them.", "values": {"magnetic_order": "antiferromagnetic", "net_moment_μB_per_formula_unit": 0.0, "site_moments_μB": {"Ir": [1.13, -1.13], "O": [0.17, -0.17]}, "with_spin_orbit": {"sizes_of_spin_moments_μB": {"Ir": 1.06, "O": 0.16}}, "without_it_on_the_same_k_points": {"sizes_of_spin_moments_μB": {"Ir": 1.13, "O": 0.17}}, "list_of_orders": [{"order": "the ground state's order (spins opposed in 2/3 of the Ir–Ir pairs at 5.06 Å and 1/3 at 5.98 Å)", "energy_meV_per_magnetic_atom": -40}, {"order": "spins opposed in 2/3 of the Ir–Ir pairs at 5.06 Å and half at 5.98 Å", "energy_meV_per_magnetic_atom": -38}, {"order": "spins opposed in 2/3 of the Ir–Ir pairs at 5.06 Å and 2/3 at 5.98 Å", "energy_meV_per_magnetic_atom": -36}, {"order": "spins opposed in none of the Ir–Ir pairs at 5.06 Å and all at 5.98 Å", "energy_meV_per_magnetic_atom": -11.4}, {"order": "parallel spins", "energy_meV_per_magnetic_atom": 0}]}, "structure": {"cell": {"a": 5.056, "c": 10.434}, "sites": [["La", "2b", 0, 0, 0], ["Al", "2c", "1/3", "2/3", 0.25], ["Ir", "2d", "2/3", "1/3", 0.25], ["O", "12i", 0.0035, 0.3739, 0.1488]], "relaxed_in": "r²SCAN", "starting_structure": "a calculated one from the Alexandria database"}, "ground_state": {"method": "r²SCAN", "program": "dft", "energy_above_hull_meV_per_atom": 16}, "notes_on_the_results": {"notes": ["By their coarse meshes of k-points, the list's energies can be several meV off.", "The magnetic order is undecided, since the states that were compared may fill their orbitals differently. The values are for the one that ends lowest. Spins are opposed in 2/3 of the Ir–Ir pairs at 5.06 Å and in 1/3 at 5.98 Å. The spins form (100) layers 1.5 to 2.9 Å apart, two up and two down.", "This is the lowest state found from seven collinear starts. The list's distances and energies, per Ir, are from rougher runs with fewer k-points, on the structure relaxed from parallel spins. With the two compared states relaxed and with the full k-points, this state lies 41 meV per Ir below parallel spins. The list leaves out further states, from −5.8 up.", "This order drops a symmetry axis through the Ir ions, whose partly filled d level can then take a filling of its orbitals that parallel spins may have missed. So its difference from parallel spins may not be a coupling of the spins, and the order is in doubt.", "Without a U, the gap in r²SCAN of a compound with moments on an open d shell can be several times too narrow."]}}